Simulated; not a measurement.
{"material": "Os on ZnS(110)", "family": "semiconductors under one contact", "design": {"semiconductor": "ZnS", "face": "(110)", "contact": "Os"}, "name": "Os on ZnS(110)", "semiconductor": "ZnS", "semiconductor_face": "(110)", "contact": "Os", "contact_structure": "hcp", "contact_space_group": "P6_3/mmc", "spin": "none, so any magnetic order is left out", "terminating_element": null, "segregated_element": null, "method": "Periodic cells of alternating semiconductor and contact, each with two interfaces and its own orientation of the contact, which takes the strain. The learned potential PET-MAD chose each cell's endings and arrangement. Our DFT code then relaxed all but the semiconductor's middle in r²SCAN (PAW, 480 eV). A barrier joins r²SCAN's Fermi level to the bulk's HSE06 band edges through the electrostatic potential in that middle, with spin–orbit coupling in the valence edge. It and the interface energy are means of the cell's two interfaces. The interface energy is against the bulk semiconductor and the strained contact, whose strain energy is the learned potential's, at the chemical potentials given, which are in the middle of any range that is left free, and against the pure element for any added atoms. That with no reservoir has each cell at the potentials that favour it least, of those that the two crystals allow. A relaxation has settled once its forces are under 0.12 eV/Å and the next step promises under 0.03 eV, or once they are under 0.35 eV/Å and two steps have gained under 0.03 eV.", "check_against_measurements": {"summary": "The calculated electron barriers were compared with 84 published values, for cleanly laid metals and a few silicides on 16 semiconductors, and their difference between two semiconductors under one contact was 0.42 eV off (root mean square), or 0.38 eV without two partly finished cases. Diamond, SiC, GaN and ZnO were then set aside, as their barriers had been 0.6 to 1.2 eV off in separate checks of changing the contact, and on the other eleven it was 0.30 eV off, against 0.58 eV for predicting none, with barriers that were 0.16 eV too low on average, and nearly 0.4 eV on ZnS, ZnTe and CdTe. The difference between two contacts on one III–V crystal was worse than predicting none, and so was that between two nitrides or other such compounds on Si or Ge. On Ge, counting a later comparison, six of the seven contacts that were calculated under 0.35 eV measure 0.49 to 0.60. The ordered alloys, InAs, GaSb, AlSb, AlP, BP, BAs, BeTe, CdSe, the polar faces of CdS, compound contacts on any of these but Si and Ge, hole barriers, interface energies and the effect of changing the face are unchecked.", "properties": {"electron barrier": {"bar": "missed, with an error in a change of 0.42 eV, against a bar of 0.40 and 1.50 for predicting no change, once two partly finished cases are counted", "least_change_taken_as_resolved": "0.45 eV"}}, "failed": {"a barrier's change between two contacts on one III–V crystal": "an error in a change of 0.22 eV, against a bar of 0.40 and 0.17 for predicting no change", "a barrier's change between two nitrides or other such compounds on Si or Ge": "an error in a change of 0.36 eV, against a bar of 0.40 and 0.26 for predicting no change"}}, "notes": ["every interface is clean and at 0 K; the search lets the outer 3 to 4 Å of each crystal mix, which for a reactive metal can take up most or all of the contact, as that may be only 11 Å thick", "the search is short and can miss the lowest arrangement, and the barriers have no image lowering or band bending", "the k-mesh is shifted to leave out the zone's centre, so states at a band's very edge aren't sampled; a negative barrier means that the Fermi level lies in the band, and its size is rough", "VASP supplied the band edges' small steps from the k-mesh to the true extrema, and the spin–orbit shift"], "caution": "Some of these results are doubtful; see the notes after them.", "electron_barrier_eV": 1.18, "hole_barrier_eV": 2.18, "hse06_band_gap_eV": 3.36, "interface_energy_J_per_m2": 2.34, "interface_energy_with_no_reservoir_J_per_m2": 2.76, "values_are": "means over the cells", "cells_without_a_result": 0, "barrier_standard_error_eV": 0.14, "barrier_standard_error_is": "from the difference between a cell's two interfaces", "chemical_potentials_against_the_elements_eV": {"Zn": -0.98, "S": -0.98, "Os": 0.0}, "cells": [{"contact_face": "(0001)", "contact_strains_percent": [0.4, -1.6], "area_angstrom2": 102.6, "formula": "Os128S71Zn65", "electron_barrier_eV": 1.25, "hole_barrier_eV": 2.11, "interface_energy_J_per_m2": 2.32, "rough_electron_barriers_at_the_semiconductors_upper_and_lower_faces_from_the_field_in_its_middle_eV": [0.98, 1.51], "k_mesh": [6, 2, 1], "largest_force_eV_per_angstrom": 0.036, "relaxation_settled": true, "thickest_mixed_layer_angstrom": 0.0, "contact_atoms": 128, "contact_atoms_over_3.6_angstrom_from_the_semiconductors": 98, "structure_from_the_learned_potential": {"lattice_angstrom": [[0.0, 5.388, 0.0], [-19.049, 0.0, 0.0], [3.108, -0.048, 44.285]], "species": ["Os", "Os", "Os", "Os", "Os", "Os", "Os", "Os", "Os", "Os", "Os", "Os", "Os", "Os", "Os", "Os", "Os", "Os", "Os", "Os", "Os", "Os", "Os", "Os", "Os", "Os", "Os", "Os", "Os", "Os", "Os", "Os", "S", "S", "S", "S", "S", "S", "Zn", "S", "S", "S", "S", "S", "Zn", "Zn", "Zn", "Zn", "Zn", "Zn", "Zn", "Zn", "Zn", "Zn", "S", "S", "S", "S", "S", "S", "S", "S", "S", "S", "Zn", "Zn", "Zn", "Zn", "Zn", "S", "S", "S", "S", "S", "Zn", "Zn", "Zn", "Zn", "Zn", "S", "S", "S", "S", "S", "Zn", "Zn", "Zn", "Zn", "Zn", "S", "S", "S", "S", "S", "Zn", "Zn", "Zn", "Zn", "Zn", "S", "S", "S", "S", "S", "Zn", "Zn", "Zn", "Zn", "Zn", "S", "S", "S", "S", "S", "Zn", "Zn", "Zn", "Zn", "Zn", "S", "S", "S", "S", "S", "Zn", "Zn", "Zn", "Zn", "Zn", "S", "S", "S", "S", "S", "Zn", "Zn", "Zn", "Zn", "Zn", "Zn", "Zn", "S", "Zn", "Zn", "Zn", "S", "S", "S", "S", "S", "Zn", "S", "Zn", "Zn", "S", "S", "Zn", "Zn", "S", "S", "Zn", "Zn", "Zn", "Zn", "S", "S", "S", "S", "Os", "Os", "Os", "Os", "Os", "Os", "Os", "Os", "Os", "Os", "Os", "Os", "Os", "Os", "Os", "Os", "Os", "Os", "Os", "Os", "Os", "Os", "Os", "Os", "Os", "Os", "Os", "Os", "Os", "Os", "Os", "Os", "Os", "Os", "Os", "Os", "Os", "Os", "Os", "Os", "Os", "Os", "Os", "Os", "Os", "Os", "Os", "Os", "Os", "Os", "Os", "Os", "Os", "Os", "Os", "Os", "Os", "Os", "Os", "Os", "Os", "Os", "Os", "Os", "Os", "Os", "Os", "Os", "Os", "Os", "Os", "Os", "Os", "Os", "Os", "Os", "Os", "Os", "Os", "Os", "Os", "Os", "Os", "Os", "Os", "Os", "Os", "Os", "Os", "Os", "Os", "Os", "Os", "Os", "Os", "Os"], "cartesian_positions_angstrom": [[-18.858, 0.584, -15.77], [-9.318, 3.262, -15.78], [-9.316, 0.582, -15.78], [-6.94, 1.92, -15.771], [-16.478, 1.96, -15.751], [-6.957, 4.617, -15.758], [-14.07, 0.563, -15.745], [-18.842, 3.286, -15.741], [-14.071, 3.275, -15.732], [-2.198, 4.62, -15.73], [-11.712, 4.618, -15.745], [-11.704, 1.938, -15.74], [-2.189, 1.921, -15.727], [-16.46, 4.623, -15.722], [-4.584, 3.28, -15.714], [-4.581, 0.561, -15.714], [-10.069, 1.924, -13.695], [-5.404, 1.916, -13.668], [-10.101, 4.622, -13.688], [-14.886, 1.902, -13.667], [-17.273, 0.628, -13.668], [-0.622, 4.644, -13.646], [-0.578, 1.917, -13.641], [-12.465, 0.586, -13.629], [-3.031, 3.287, -13.609], [-7.785, 3.202, -13.633], [-7.782, 0.626, -13.627], [-3.03, 0.531, -13.597], [-14.86, 4.645, -13.544], [-17.299, 3.283, -13.507], [-12.438, 3.257, -13.511], [-5.348, 4.608, -13.469], [-14.096, 3.106, -11.894], [-7.13, 4.591, -11.898], [-16.471, 4.826, -11.874], [-11.507, 4.708, -11.864], [-19.01, 3.295, -11.835], [-3.731, 4.595, -11.754], [-2.149, 1.855, -11.572], [-9.521, 1.441, -9.737], [-5.692, 1.511, -9.706], [-17.129, 1.51, -9.539], [-13.318, 1.341, -9.537], [-1.939, 1.289, -9.42], [-3.975, 5.481, -9.386], [-7.601, 0.272, -9.424], [-11.373, 0.189, -9.33], [-15.255, 0.304, -9.127], [-18.936, 0.306, -9.097], [-9.496, 2.648, -7.759], [-5.767, 2.658, -7.705], [-13.289, 2.666, -7.665], [-17.123, 2.708, -7.582], [-1.956, 2.762, -7.576], [-7.621, 4.078, -7.71], [-3.864, 4.039, -7.619], [-11.391, 4.018, -7.642], [-0.011, 4.033, -7.571], [-15.222, 4.025, -7.581], [-13.311, 1.354, -5.714], [-9.513, 1.371, -5.759], [-5.74, 1.364, -5.744], [-1.922, 1.352, -5.722], [-17.138, 1.34, -5.697], [-11.399, -0.008, -5.728], [-7.641, -0.02, -5.744], [-3.854, 0.015, -5.7], [-0.003, 0.025, -5.664], [-15.202, 0.009, -5.685], [-11.43, 4.041, -3.81], [-7.62, 4.041, -3.81], [-3.81, 4.041, -3.81], [0.0, 4.041, -3.81], [-15.24, 4.041, -3.81], [-9.525, 2.694, -3.81], [-5.715, 2.694, -3.81], [-1.905, 2.694, -3.81], [-17.144, 2.694, -3.81], [-13.335, 2.694, -3.81], [-9.525, 1.347, -1.905], [-5.715, 1.347, -1.905], [-1.905, 1.347, -1.905], [-17.144, 1.347, -1.905], [-13.335, 1.347, -1.905], [-7.62, 0.0, -1.905], [-3.81, 0.0, -1.905], [0.0, 0.0, -1.905], [-15.24, 0.0, -1.905], [-11.43, 0.0, -1.905], [-7.62, 4.041, 0.0], [-3.81, 4.041, 0.0], [0.0, 4.041, 0.0], [-15.24, 4.041, 0.0], [-11.43, 4.041, 0.0], [-5.715, 2.694, 0.0], [-1.905, 2.694, 0.0], [-17.144, 2.694, 0.0], [-13.335, 2.694, 0.0], [-9.525, 2.694, 0.0], [-5.715, 1.347, 1.905], [-1.905, 1.347, 1.905], [-17.144, 1.347, 1.905], [-13.335, 1.347, 1.905], [-9.525, 1.347, 1.905], [-3.81, 0.0, 1.905], [0.0, 0.0, 1.905], [-15.24, 0.0, 1.905], [-11.43, 0.0, 1.905], [-7.62, 0.0, 1.905], [-3.81, 4.041, 3.81], [0.0, 4.041, 3.81], [-15.24, 4.041, 3.81], [-11.43, 4.041, 3.81], [-7.62, 4.041, 3.81], [-1.905, 2.694, 3.81], [-17.144, 2.694, 3.81], [-13.335, 2.694, 3.81], [-9.525, 2.694, 3.81], [-5.715, 2.694, 3.81], [-1.909, 1.344, 5.733], [-17.161, 1.348, 5.733], [-13.334, 1.334, 5.692], [-9.508, 1.35, 5.733], [-5.71, 1.345, 5.733], [-0.009, -0.01, 5.709], [-15.253, 0.008, 5.685], [-11.413, 0.008, 5.685], [-7.61, -0.009, 5.708], [-3.81, -0.013, 5.719], [-15.26, 4.035, 7.586], [-11.408, 4.039, 7.589], [-3.808, 4.034, 7.651], [-0.015, 4.038, 7.644], [-7.602, 4.044, 7.646], [-13.332, 2.722, 7.541], [-9.504, 2.693, 7.631], [-17.162, 2.688, 7.634], [-5.702, 2.675, 7.642], [-1.916, 2.672, 7.644], [-15.242, 5.42, 9.44], [-11.423, 5.426, 9.445], [-13.335, 1.341, 9.41], [-0.013, 5.392, 9.533], [-7.604, 5.406, 9.533], [-3.81, 5.316, 9.6], [-5.688, 1.33, 9.577], [-1.925, 1.323, 9.581], [-9.506, 1.352, 9.578], [-17.162, 1.341, 9.582], [-15.232, 4.036, 11.301], [-13.324, 2.7, 11.262], [-11.432, 4.052, 11.315], [-5.568, 2.782, 11.361], [-2.05, 2.776, 11.363], [-0.004, 3.946, 11.406], [-7.603, 3.971, 11.411], [-9.571, 2.698, 11.468], [-17.082, 2.678, 11.479], [-3.805, 4.195, 11.613], [-13.333, 1.336, 13.115], [-14.82, 4.833, 13.379], [-11.859, 4.812, 13.409], [-0.429, 4.669, 13.479], [-7.197, 4.664, 13.5], [-5.532, 1.88, 13.68], [-10.032, 1.894, 13.692], [-16.645, 1.894, 13.745], [-2.13, 1.882, 13.74], [-3.851, 1.874, 15.351], [-15.739, 3.241, 15.496], [-10.944, 3.219, 15.493], [-13.348, 1.847, 15.502], [-1.423, 0.519, 15.512], [-6.21, 0.546, 15.511], [-6.197, 3.204, 15.516], [-1.437, 3.227, 15.525], [-15.759, 0.53, 15.552], [-10.914, 0.554, 15.548], [-13.367, 4.551, 15.564], [-18.1, 1.881, 15.575], [-8.618, 1.878, 15.576], [-3.817, 4.569, 15.563], [-8.61, 4.572, 15.615], [-18.11, 4.565, 15.623], [-11.782, 1.89, 17.627], [-4.621, 3.212, 17.614], [-4.625, 0.542, 17.616], [-14.155, 3.221, 17.642], [-2.246, 4.576, 17.635], [-14.155, 0.538, 17.642], [-6.992, 1.879, 17.651], [-11.769, 4.578, 17.655], [-18.926, 0.532, 17.667], [-7.011, 4.572, 17.659], [-18.928, 3.225, 17.67], [-9.404, 3.221, 17.67], [-16.513, 4.571, 17.675], [-16.537, 1.894, 17.676], [-2.251, 1.878, 17.668], [-9.386, 0.535, 17.688], [-15.732, 3.227, 19.851], [-15.736, 0.536, 19.848], [-13.356, 1.88, 19.846], [-10.983, 3.226, 19.842], [-13.359, 4.575, 19.844], [-10.982, 0.539, 19.844], [-8.587, 1.881, 19.848], [-6.202, 3.226, 19.836], [-8.594, 4.571, 19.855], [-6.203, 0.531, 19.835], [-3.833, 1.877, 19.822], [-1.455, 3.227, 19.841], [-3.837, 4.572, 19.832], [-1.454, 0.531, 19.841], [-18.118, 1.879, 19.856], [-18.117, 4.573, 19.858], [-14.155, 3.229, 22.016], [-14.157, 0.535, 22.015], [-11.778, 1.882, 22.017], [-9.399, 3.227, 22.012], [-11.777, 4.576, 22.014], [-9.398, 0.534, 22.01], [-7.009, 1.88, 22.004], [-4.629, 3.225, 22.003], [-7.011, 4.573, 22.008], [-4.629, 0.532, 22.003], [-2.251, 1.879, 22.011], [-18.921, 3.227, 22.018], [-2.253, 4.574, 22.007], [-18.921, 0.532, 22.018], [-16.538, 1.881, 22.021], [-16.538, 4.576, 22.022], [-15.738, 3.228, 24.187], [-15.738, 0.536, 24.193], [-13.358, 1.883, 24.191], [-10.979, 3.227, 24.188], [-13.356, 4.577, 24.185], [-10.979, 0.532, 24.189], [-8.598, 1.881, 24.175], [-6.212, 3.225, 24.175], [-8.598, 4.573, 24.178], [-6.212, 0.531, 24.173], [-3.83, 1.878, 24.178], [-1.453, 3.227, 24.186], [-3.83, 4.572, 24.174], [-1.453, 0.529, 24.185], [-18.123, 1.879, 24.191], [-18.125, 4.573, 24.193], [-14.158, 3.241, 26.358], [-14.15, 0.537, 26.358], [-11.774, 1.882, 26.361], [-9.397, 3.228, 26.359], [-11.778, 4.571, 26.366], [-9.392, 0.536, 26.344], [-7.021, 1.878, 26.329], [-4.629, 3.226, 26.342], [-7.02, 4.572, 26.338], [-4.63, 0.529, 26.341], [-2.244, 1.877, 26.346], [-18.929, 3.225, 26.362], [-2.255, 4.571, 26.367], [-18.929, 0.531, 26.369], [-16.541, 1.887, 26.358], [-16.545, 4.573, 26.349]]}, "structure_relaxed_in_r2scan": {"lattice_angstrom": [[0.0, 5.388, 0.0], [-19.049, 0.0, 0.0], [3.122, -0.04, 44.226]], "species": ["Os", "Os", "Os", "Os", "Os", "Os", "Os", "Os", "Os", "Os", "Os", "Os", "Os", "Os", "Os", "Os", "Os", "Os", "Os", "Os", "Os", "Os", "Os", "Os", "Os", "Os", "Os", "Os", "Os", "Os", "Os", "Os", "S", "S", "S", "S", "S", "S", "Zn", "S", "S", "S", "S", "S", "Zn", "Zn", "Zn", "Zn", "Zn", "Zn", "Zn", "Zn", "Zn", "Zn", "S", "S", "S", "S", "S", "S", "S", "S", "S", "S", "Zn", "Zn", "Zn", "Zn", "Zn", "S", "S", "S", "S", "S", "Zn", "Zn", "Zn", "Zn", "Zn", "S", "S", "S", "S", "S", "Zn", "Zn", "Zn", "Zn", "Zn", "S", "S", "S", "S", "S", "Zn", "Zn", "Zn", "Zn", "Zn", "S", "S", "S", "S", "S", "Zn", "Zn", "Zn", "Zn", "Zn", "S", "S", "S", "S", "S", "Zn", "Zn", "Zn", "Zn", "Zn", "S", "S", "S", "S", "S", "Zn", "Zn", "Zn", "Zn", "Zn", "S", "S", "S", "S", "S", "Zn", "Zn", "Zn", "Zn", "Zn", "Zn", "Zn", "S", "Zn", "Zn", "Zn", "S", "S", "S", "S", "S", "Zn", "S", "Zn", "Zn", "S", "S", "Zn", "Zn", "S", "S", "Zn", "Zn", "Zn", "Zn", "S", "S", "S", "S", "Os", "Os", "Os", "Os", "Os", "Os", "Os", "Os", "Os", "Os", "Os", "Os", "Os", "Os", "Os", "Os", "Os", "Os", "Os", "Os", "Os", "Os", "Os", "Os", "Os", "Os", "Os", "Os", "Os", "Os", "Os", "Os", "Os", "Os", "Os", "Os", "Os", "Os", "Os", "Os", "Os", "Os", "Os", "Os", "Os", "Os", "Os", "Os", "Os", "Os", "Os", "Os", "Os", "Os", "Os", "Os", "Os", "Os", "Os", "Os", "Os", "Os", "Os", "Os", "Os", "Os", "Os", "Os", "Os", "Os", "Os", "Os", "Os", "Os", "Os", "Os", "Os", "Os", "Os", "Os", "Os", "Os", "Os", "Os", "Os", "Os", "Os", "Os", "Os", "Os", "Os", "Os", "Os", "Os", "Os", "Os"], "cartesian_positions_angstrom": [[-18.858, 0.582, -15.736], [-9.325, 3.265, -15.757], [-9.322, 0.579, -15.758], [-6.945, 1.922, -15.723], [-16.482, 1.959, -15.727], [-6.963, 4.617, -15.767], [-14.082, 0.561, -15.725], [-18.858, 3.29, -15.743], [-14.084, 3.278, -15.733], [-2.197, 4.617, -15.726], [-11.72, 4.616, -15.742], [-11.71, 1.938, -15.73], [-2.188, 1.924, -15.718], [-16.47, 4.622, -15.733], [-4.591, 3.272, -15.7], [-4.59, 0.569, -15.703], [-10.061, 1.928, -13.683], [-5.401, 1.916, -13.643], [-10.116, 4.62, -13.687], [-14.864, 1.915, -13.671], [-17.261, 0.618, -13.667], [-0.616, 4.632, -13.641], [-0.578, 1.92, -13.625], [-12.465, 0.574, -13.637], [-3.033, 3.284, -13.613], [-7.785, 3.233, -13.632], [-7.781, 0.602, -13.627], [-3.018, 0.534, -13.606], [-14.865, 4.657, -13.542], [-17.306, 3.262, -13.481], [-12.432, 3.247, -13.493], [-5.346, 4.617, -13.447], [-14.092, 3.099, -11.885], [-7.151, 4.594, -11.862], [-16.459, 4.825, -11.881], [-11.508, 4.734, -11.849], [-19.0, 3.302, -11.818], [-3.706, 4.59, -11.764], [-2.16, 1.846, -11.566], [-9.52, 1.435, -9.721], [-5.69, 1.514, -9.708], [-17.131, 1.508, -9.534], [-13.32, 1.331, -9.523], [-1.941, 1.282, -9.409], [-3.981, 5.488, -9.362], [-7.597, 0.256, -9.462], [-11.373, 0.168, -9.36], [-15.259, 0.29, -9.139], [-18.931, 0.291, -9.108], [-9.498, 2.644, -7.763], [-5.773, 2.654, -7.711], [-13.288, 2.665, -7.673], [-17.122, 2.703, -7.586], [-1.954, 2.762, -7.58], [-7.619, 4.075, -7.711], [-3.864, 4.033, -7.607], [-11.394, 4.016, -7.637], [-0.009, 4.028, -7.565], [-15.223, 4.019, -7.573], [-13.312, 1.354, -5.705], [-9.512, 1.37, -5.748], [-5.742, 1.362, -5.738], [-1.922, 1.353, -5.715], [-17.138, 1.34, -5.689], [-11.401, -0.007, -5.739], [-7.643, -0.023, -5.756], [-3.854, 0.019, -5.705], [-0.002, 0.026, -5.672], [-15.201, 0.01, -5.693], [-11.43, 4.041, -3.81], [-7.62, 4.041, -3.81], [-3.81, 4.041, -3.81], [0.0, 4.041, -3.81], [-15.24, 4.041, -3.81], [-9.525, 2.694, -3.81], [-5.715, 2.694, -3.81], [-1.905, 2.694, -3.81], [-17.144, 2.694, -3.81], [-13.335, 2.694, -3.81], [-9.525, 1.347, -1.905], [-5.715, 1.347, -1.905], [-1.905, 1.347, -1.905], [-17.144, 1.347, -1.905], [-13.335, 1.347, -1.905], [-7.62, 0.0, -1.905], [-3.81, 0.0, -1.905], [0.0, 0.0, -1.905], [-15.24, 0.0, -1.905], [-11.43, 0.0, -1.905], [-7.62, 4.041, 0.0], [-3.81, 4.041, 0.0], [0.0, 4.041, 0.0], [-15.24, 4.041, 0.0], [-11.43, 4.041, 0.0], [-5.715, 2.694, 0.0], [-1.905, 2.694, 0.0], [-17.144, 2.694, 0.0], [-13.335, 2.694, 0.0], [-9.525, 2.694, 0.0], [-5.715, 1.347, 1.905], [-1.905, 1.347, 1.905], [-17.144, 1.347, 1.905], [-13.335, 1.347, 1.905], [-9.525, 1.347, 1.905], [-3.81, 0.0, 1.905], [0.0, 0.0, 1.905], [-15.24, 0.0, 1.905], [-11.43, 0.0, 1.905], [-7.62, 0.0, 1.905], [-3.81, 4.041, 3.81], [0.0, 4.041, 3.81], [-15.24, 4.041, 3.81], [-11.43, 4.041, 3.81], [-7.62, 4.041, 3.81], [-1.905, 2.694, 3.81], [-17.144, 2.694, 3.81], [-13.335, 2.694, 3.81], [-9.525, 2.694, 3.81], [-5.715, 2.694, 3.81], [-1.907, 1.342, 5.731], [-17.16, 1.35, 5.734], [-13.335, 1.334, 5.69], [-9.51, 1.35, 5.732], [-5.71, 1.342, 5.729], [-0.007, -0.013, 5.723], [-15.256, 0.007, 5.697], [-11.414, 0.008, 5.696], [-7.612, -0.01, 5.718], [-3.809, -0.016, 5.73], [-15.261, 4.034, 7.59], [-11.411, 4.035, 7.589], [-3.808, 4.023, 7.647], [-0.016, 4.035, 7.648], [-7.603, 4.038, 7.641], [-13.336, 2.723, 7.549], [-9.506, 2.69, 7.643], [-17.163, 2.685, 7.65], [-5.704, 2.669, 7.646], [-1.914, 2.666, 7.651], [-15.24, 5.413, 9.461], [-11.433, 5.418, 9.456], [-13.337, 1.339, 9.407], [-0.016, 5.383, 9.554], [-7.606, 5.393, 9.54], [-3.809, 5.297, 9.605], [-5.687, 1.315, 9.568], [-1.93, 1.313, 9.575], [-9.511, 1.338, 9.574], [-17.163, 1.332, 9.582], [-15.231, 4.031, 11.313], [-13.328, 2.677, 11.286], [-11.441, 4.046, 11.315], [-5.562, 2.762, 11.363], [-2.064, 2.747, 11.38], [-0.023, 3.93, 11.409], [-7.599, 3.939, 11.388], [-9.589, 2.694, 11.464], [-17.08, 2.674, 11.483], [-3.81, 4.182, 11.61], [-13.337, 1.313, 13.103], [-14.841, 4.832, 13.414], [-11.863, 4.82, 13.423], [-0.438, 4.63, 13.499], [-7.272, 4.652, 13.492], [-5.558, 1.88, 13.702], [-10.052, 1.887, 13.733], [-16.651, 1.892, 13.754], [-2.119, 1.88, 13.738], [-3.863, 1.89, 15.369], [-15.747, 3.235, 15.522], [-10.964, 3.231, 15.508], [-13.357, 1.867, 15.517], [-1.419, 0.534, 15.538], [-6.22, 0.547, 15.538], [-6.199, 3.216, 15.544], [-1.439, 3.228, 15.546], [-15.772, 0.552, 15.581], [-10.918, 0.568, 15.586], [-13.372, 4.548, 15.58], [-18.1, 1.89, 15.603], [-8.625, 1.891, 15.593], [-3.824, 4.577, 15.559], [-8.574, 4.586, 15.608], [-18.14, 4.58, 15.626], [-11.782, 1.903, 17.643], [-4.61, 3.232, 17.626], [-4.615, 0.543, 17.626], [-14.152, 3.236, 17.65], [-2.257, 4.584, 17.627], [-14.153, 0.547, 17.645], [-6.995, 1.89, 17.677], [-11.78, 4.589, 17.672], [-18.918, 0.537, 17.691], [-7.02, 4.58, 17.676], [-18.922, 3.241, 17.689], [-9.394, 3.246, 17.677], [-16.526, 4.578, 17.671], [-16.543, 1.894, 17.704], [-2.247, 1.887, 17.688], [-9.38, 0.535, 17.685], [-15.732, 3.235, 19.824], [-15.737, 0.544, 19.83], [-13.358, 1.892, 19.826], [-10.987, 3.236, 19.81], [-13.367, 4.583, 19.811], [-10.984, 0.548, 19.82], [-8.591, 1.895, 19.821], [-6.204, 3.237, 19.819], [-8.598, 4.583, 19.831], [-6.201, 0.536, 19.814], [-3.831, 1.887, 19.813], [-1.458, 3.239, 19.824], [-3.836, 4.582, 19.831], [-1.458, 0.535, 19.823], [-18.119, 1.889, 19.843], [-18.121, 4.583, 19.848], [-14.146, 3.236, 22.017], [-14.145, 0.544, 21.998], [-11.767, 1.89, 21.997], [-9.39, 3.235, 22.008], [-11.766, 4.585, 22.008], [-9.387, 0.541, 21.989], [-7.003, 1.887, 21.992], [-4.621, 3.232, 21.996], [-7.007, 4.582, 21.99], [-4.622, 0.542, 21.997], [-2.24, 1.885, 22.004], [-18.911, 3.234, 22.006], [-2.241, 4.58, 22.001], [-18.912, 0.541, 22.011], [-16.528, 1.888, 22.022], [-16.524, 4.583, 22.009], [-15.74, 3.236, 24.154], [-15.739, 0.544, 24.175], [-13.357, 1.891, 24.174], [-10.978, 3.236, 24.148], [-13.358, 4.584, 24.153], [-10.979, 0.539, 24.168], [-8.594, 1.89, 24.146], [-6.212, 3.231, 24.153], [-8.596, 4.581, 24.146], [-6.211, 0.538, 24.147], [-3.831, 1.885, 24.153], [-1.452, 3.235, 24.16], [-3.833, 4.581, 24.148], [-1.453, 0.535, 24.159], [-18.119, 1.886, 24.167], [-18.121, 4.582, 24.174], [-14.147, 3.241, 26.336], [-14.137, 0.544, 26.319], [-11.757, 1.894, 26.321], [-9.389, 3.233, 26.338], [-11.77, 4.583, 26.335], [-9.38, 0.539, 26.302], [-7.009, 1.885, 26.312], [-4.619, 3.231, 26.325], [-7.016, 4.578, 26.313], [-4.62, 0.538, 26.326], [-2.236, 1.884, 26.316], [-18.92, 3.228, 26.34], [-2.246, 4.576, 26.342], [-18.918, 0.541, 26.353], [-16.53, 1.893, 26.348], [-16.531, 4.584, 26.327]]}}, {"contact_face": "(10-11)", "contact_strains_percent": [3.0, -1.5], "area_angstrom2": 82.1, "formula": "Os84S53Zn49", "electron_barrier_eV": 1.12, "hole_barrier_eV": 2.24, "interface_energy_J_per_m2": 2.35, "rough_electron_barriers_at_the_semiconductors_upper_and_lower_faces_from_the_field_in_its_middle_eV": [1.19, 1.04], "k_mesh": [4, 2, 1], "largest_force_eV_per_angstrom": 0.117, "relaxation_settled": true, "thickest_mixed_layer_angstrom": 0.0, "contact_atoms": 84, "contact_atoms_over_3.6_angstrom_from_the_semiconductors": 57, "structure_from_the_learned_potential": {"lattice_angstrom": [[3.81, 5.388, 0.0], [-11.43, 5.388, 0.0], [1.618, -4.149, 39.451]], "species": ["Os", "Os", "Os", "Os", "Os", "Os", "Os", "Os", "Os", "Os", "Os", "Os", "Os", "Os", "Os", "Os", "Os", "Os", "Os", "Os", "Os", "Os", "Os", "Os", "S", "S", "Zn", "Zn", "S", "Zn", "S", "S", "S", "S", "Zn", "S", "Zn", "Zn", "Zn", "Zn", "Zn", "Zn", "Zn", "S", "S", "S", "S", "S", "S", "S", "S", "Zn", "Zn", "Zn", "Zn", "S", "S", "S", "S", "Zn", "Zn", "Zn", "Zn", "S", "S", "S", "S", "Zn", "Zn", "Zn", "Zn", "S", "S", "S", "S", "Zn", "Zn", "Zn", "Zn", "S", "S", "S", "S", "Zn", "Zn", "Zn", "Zn", "S", "S", "S", "S", "Zn", "Zn", "Zn", "Zn", "S", "S", "S", "S", "Zn", "Zn", "Zn", "Zn", "S", "S", "Zn", "S", "S", "Zn", "Zn", "Zn", "Zn", "Zn", "Zn", "S", "S", "Zn", "S", "S", "Zn", "Zn", "S", "S", "S", "S", "S", "Os", "Os", "Os", "Os", "Os", "Os", "Os", "Os", "Os", "Os", "Os", "Os", "Os", "Os", "Os", "Os", "Os", "Os", "Os", "Os", "Os", "Os", "Os", "Os", "Os", "Os", "Os", "Os", "Os", "Os", "Os", "Os", "Os", "Os", "Os", "Os", "Os", "Os", "Os", "Os", "Os", "Os", "Os", "Os", "Os", "Os", "Os", "Os", "Os", "Os", "Os", "Os", "Os", "Os", "Os", "Os", "Os", "Os", "Os", "Os"], "cartesian_positions_angstrom": [[-4.568, 5.172, -15.692], [-5.201, 7.851, -15.686], [0.512, 5.162, -15.672], [-9.64, 5.159, -15.662], [-3.944, 2.465, -15.656], [1.137, 2.468, -15.648], [-7.775, 7.149, -15.355], [-7.124, 4.429, -15.341], [-8.408, 9.818, -15.333], [-2.678, 7.147, -15.315], [-2.055, 4.43, -15.316], [-1.416, 1.738, -15.294], [-5.943, 6.248, -13.701], [-6.588, 8.91, -13.663], [-0.848, 6.223, -13.626], [-5.306, 3.567, -13.619], [0.444, 0.823, -13.607], [-0.21, 3.518, -13.584], [-2.814, 2.835, -13.343], [-3.456, 5.481, -13.344], [-9.112, 8.094, -13.318], [-4.056, 8.202, -13.304], [1.686, 5.49, -13.289], [-8.476, 5.519, -13.315], [-8.013, 9.82, -11.974], [-0.017, 5.006, -11.781], [-2.32, 7.249, -11.704], [-1.081, 1.976, -11.668], [-4.001, 3.982, -11.62], [-5.829, 7.57, -11.483], [-8.167, 4.27, -11.399], [-9.534, 6.878, -9.662], [-1.795, 1.433, -9.524], [-1.989, 6.712, -9.504], [-3.848, 5.29, -9.524], [-5.74, 6.647, -9.446], [0.047, 5.572, -9.453], [-7.744, 5.473, -9.406], [-11.312, 5.497, -9.407], [-9.535, 8.046, -7.694], [-1.957, 8.083, -7.597], [-5.721, 8.074, -7.58], [-1.841, 2.755, -7.6], [0.042, 4.113, -7.659], [-7.616, 9.409, -7.654], [-3.824, 3.984, -7.627], [-7.653, 4.04, -7.595], [-5.72, 6.714, -5.706], [-1.914, 6.722, -5.719], [-9.536, 6.757, -5.738], [-1.88, 1.364, -5.734], [-7.647, 5.398, -5.688], [-3.816, 5.37, -5.712], [0.014, -0.01, -5.719], [0.02, 5.407, -5.698], [-7.62, 4.041, -3.81], [-3.81, 4.041, -3.81], [-7.62, 9.429, -3.81], [0.0, 4.041, -3.81], [-5.715, 8.082, -3.81], [-5.715, 2.694, -3.81], [-9.525, 8.082, -3.81], [-1.905, 2.694, -3.81], [-5.715, 6.735, -1.905], [-1.905, 6.735, -1.905], [-9.525, 6.735, -1.905], [-1.905, 1.347, -1.905], [-7.62, 5.388, -1.905], [-3.81, 5.388, -1.905], [0.0, 0.0, -1.905], [0.0, 5.388, -1.905], [-7.62, 4.041, 0.0], [-3.81, 4.041, 0.0], [-7.62, 9.429, 0.0], [0.0, 4.041, 0.0], [-5.715, 8.082, 0.0], [-5.715, 2.694, 0.0], [-9.525, 8.082, 0.0], [-1.905, 2.694, 0.0], [-5.715, 6.735, 1.905], [-1.905, 6.735, 1.905], [-9.525, 6.735, 1.905], [-1.905, 1.347, 1.905], [-7.62, 5.388, 1.905], [-3.81, 5.388, 1.905], [0.0, 0.0, 1.905], [0.0, 5.388, 1.905], [-7.62, 4.041, 3.81], [-3.81, 4.041, 3.81], [-7.62, 9.429, 3.81], [0.0, 4.041, 3.81], [-5.715, 8.082, 3.81], [-5.715, 2.694, 3.81], [1.905, 2.694, 3.81], [-1.905, 2.694, 3.81], [-5.677, 6.759, 5.744], [-1.917, 6.736, 5.737], [-9.513, 6.719, 5.703], [-1.922, 1.317, 5.667], [-7.59, 5.408, 5.709], [-3.811, 5.363, 5.74], [0.003, -0.007, 5.713], [-0.014, 5.37, 5.71], [-0.044, 3.948, 7.569], [-7.604, 9.405, 7.616], [-5.644, 8.203, 7.579], [-3.816, 4.013, 7.705], [-7.547, 4.146, 7.712], [-1.913, 8.087, 7.627], [-1.931, 2.592, 7.597], [-9.529, 8.035, 7.626], [0.107, 5.352, 9.356], [-11.346, 5.511, 9.386], [-7.65, 5.773, 9.399], [-1.891, 1.227, 9.402], [-1.872, 6.579, 9.476], [-3.907, 5.415, 9.546], [-5.626, 6.948, 9.559], [-9.582, 6.915, 9.613], [-1.906, 7.247, 11.604], [-5.243, 7.681, 11.733], [-7.573, 5.411, 11.816], [-1.562, 2.798, 11.846], [-7.539, 9.796, 11.878], [-4.408, 4.831, 12.072], [0.535, 4.97, 12.128], [2.202, 3.871, 13.44], [-2.222, 1.253, 13.437], [-3.52, 6.589, 13.447], [-4.144, 9.261, 13.462], [-2.844, 3.859, 13.466], [-8.629, 6.608, 13.487], [-6.103, 5.835, 13.67], [-6.712, 8.54, 13.748], [-0.963, 5.862, 13.766], [-5.416, 3.144, 13.767], [-11.126, 5.828, 13.776], [-0.341, 3.155, 13.788], [-3.592, 2.248, 15.44], [-4.894, 7.612, 15.448], [-9.313, 4.936, 15.468], [-4.271, 4.97, 15.469], [0.843, 4.935, 15.483], [1.464, 2.259, 15.481], [-7.442, 6.91, 15.769], [-1.722, 4.233, 15.792], [-1.079, 1.513, 15.799], [-8.074, 9.607, 15.798], [-6.807, 4.208, 15.795], [-2.354, 6.922, 15.8], [0.032, 3.29, 17.555], [-0.592, 5.985, 17.549], [-5.037, 3.288, 17.54], [-5.684, 5.979, 17.55], [-6.317, 8.671, 17.541], [-10.752, 5.978, 17.56], [-2.52, 2.557, 17.891], [-3.159, 5.249, 17.894], [-3.794, 7.948, 17.882], [-8.238, 5.246, 17.899], [-8.87, 7.941, 17.9], [1.927, 5.248, 17.901], [-1.373, 4.326, 19.612], [-2.015, 7.021, 19.611], [-6.454, 4.324, 19.611], [-7.092, 7.019, 19.623], [-7.723, 9.711, 19.621], [-0.741, 1.631, 19.621], [-3.932, 3.598, 19.96], [-4.574, 6.296, 19.965], [-5.204, 8.989, 19.96], [-9.649, 6.295, 19.973], [1.15, 3.597, 19.97], [0.511, 6.295, 19.963], [-2.79, 5.373, 21.68], [-3.425, 8.065, 21.676], [-7.87, 5.37, 21.69], [-8.501, 8.067, 21.707], [2.296, 5.372, 21.685], [-2.147, 2.677, 21.686], [-5.35, 4.642, 22.019], [-5.977, 7.331, 22.043], [-6.619, 10.027, 22.038], [0.369, 1.944, 22.036], [-0.265, 4.644, 22.026], [-0.906, 7.334, 22.022]]}, "structure_relaxed_in_r2scan": {"lattice_angstrom": [[3.81, 5.388, 0.0], [-11.43, 5.388, 0.0], [1.554, -4.169, 39.425]], "species": ["Os", "Os", "Os", "Os", "Os", "Os", "Os", "Os", "Os", "Os", "Os", "Os", "Os", "Os", "Os", "Os", "Os", "Os", "Os", "Os", "Os", "Os", "Os", "Os", "S", "S", "Zn", "Zn", "S", "Zn", "S", "S", "S", "S", "Zn", "S", "Zn", "Zn", "Zn", "Zn", "Zn", "Zn", "Zn", "S", "S", "S", "S", "S", "S", "S", "S", "Zn", "Zn", "Zn", "Zn", "S", "S", "S", "S", "Zn", "Zn", "Zn", "Zn", "S", "S", "S", "S", "Zn", "Zn", "Zn", "Zn", "S", "S", "S", "S", "Zn", "Zn", "Zn", "Zn", "S", "S", "S", "S", "Zn", "Zn", "Zn", "Zn", "S", "S", "S", "S", "Zn", "Zn", "Zn", "Zn", "S", "S", "S", "S", "Zn", "Zn", "Zn", "Zn", "S", "S", "Zn", "S", "S", "Zn", "Zn", "Zn", "Zn", "Zn", "Zn", "S", "S", "Zn", "S", "S", "Zn", "Zn", "S", "S", "S", "S", "S", "Os", "Os", "Os", "Os", "Os", "Os", "Os", "Os", "Os", "Os", "Os", "Os", "Os", "Os", "Os", "Os", "Os", "Os", "Os", "Os", "Os", "Os", "Os", "Os", "Os", "Os", "Os", "Os", "Os", "Os", "Os", "Os", "Os", "Os", "Os", "Os", "Os", "Os", "Os", "Os", "Os", "Os", "Os", "Os", "Os", "Os", "Os", "Os", "Os", "Os", "Os", "Os", "Os", "Os", "Os", "Os", "Os", "Os", "Os", "Os"], "cartesian_positions_angstrom": [[-4.576, 5.175, -15.67], [-5.186, 7.85, -15.68], [0.52, 5.165, -15.672], [-9.634, 5.168, -15.674], [-3.931, 2.46, -15.654], [1.16, 2.455, -15.64], [-7.752, 7.172, -15.344], [-7.115, 4.43, -15.316], [-8.402, 9.82, -15.329], [-2.645, 7.156, -15.294], [-2.028, 4.44, -15.269], [-1.4, 1.751, -15.287], [-5.994, 6.248, -13.668], [-6.596, 8.922, -13.654], [-0.855, 6.22, -13.61], [-5.304, 3.577, -13.61], [0.43, 0.821, -13.602], [-0.196, 3.528, -13.574], [-2.818, 2.84, -13.345], [-3.471, 5.498, -13.35], [-9.125, 8.072, -13.315], [-4.07, 8.198, -13.32], [1.683, 5.5, -13.287], [-8.497, 5.516, -13.312], [-8.004, 9.828, -11.959], [-0.022, 5.011, -11.79], [-2.32, 7.261, -11.705], [-1.074, 1.981, -11.677], [-4.0, 3.984, -11.643], [-5.831, 7.585, -11.486], [-8.235, 4.23, -11.37], [-9.535, 6.869, -9.632], [-1.792, 1.422, -9.521], [-1.999, 6.704, -9.495], [-3.864, 5.287, -9.526], [-5.758, 6.634, -9.442], [0.042, 5.579, -9.456], [-7.751, 5.45, -9.43], [-11.31, 5.492, -9.39], [-9.534, 8.042, -7.689], [-1.959, 8.078, -7.605], [-5.718, 8.064, -7.593], [-1.836, 2.75, -7.612], [0.043, 4.112, -7.656], [-7.613, 9.4, -7.636], [-3.822, 3.977, -7.621], [-7.652, 4.032, -7.59], [-5.72, 6.714, -5.7], [-1.913, 6.721, -5.711], [-9.534, 6.756, -5.723], [-1.88, 1.366, -5.727], [-7.646, 5.396, -5.702], [-3.816, 5.37, -5.726], [0.013, -0.009, -5.726], [0.02, 5.407, -5.71], [-7.62, 4.041, -3.81], [-3.81, 4.041, -3.81], [-7.62, 9.429, -3.81], [0.0, 4.041, -3.81], [-5.715, 8.082, -3.81], [-5.715, 2.694, -3.81], [-9.525, 8.082, -3.81], [-1.905, 2.694, -3.81], [-5.715, 6.735, -1.905], [-1.905, 6.735, -1.905], [-9.525, 6.735, -1.905], [-1.905, 1.347, -1.905], [-7.62, 5.388, -1.905], [-3.81, 5.388, -1.905], [0.0, 0.0, -1.905], [0.0, 5.388, -1.905], [-7.62, 4.041, 0.0], [-3.81, 4.041, 0.0], [-7.62, 9.429, 0.0], [0.0, 4.041, 0.0], [-5.715, 8.082, 0.0], [-5.715, 2.694, 0.0], [-9.525, 8.082, 0.0], [-1.905, 2.694, 0.0], [-5.715, 6.735, 1.905], [-1.905, 6.735, 1.905], [-9.525, 6.735, 1.905], [-1.905, 1.347, 1.905], [-7.62, 5.388, 1.905], [-3.81, 5.388, 1.905], [0.0, 0.0, 1.905], [0.0, 5.388, 1.905], [-7.62, 4.041, 3.81], [-3.81, 4.041, 3.81], [-7.62, 9.429, 3.81], [0.0, 4.041, 3.81], [-5.715, 8.082, 3.81], [-5.715, 2.694, 3.81], [1.905, 2.694, 3.81], [-1.905, 2.694, 3.81], [-5.673, 6.764, 5.741], [-1.917, 6.741, 5.738], [-9.508, 6.72, 5.692], [-1.919, 1.318, 5.659], [-7.585, 5.41, 5.717], [-3.808, 5.363, 5.749], [0.005, -0.005, 5.722], [-0.012, 5.375, 5.72], [-0.034, 3.948, 7.558], [-7.596, 9.407, 7.61], [-5.632, 8.208, 7.589], [-3.813, 4.009, 7.695], [-7.54, 4.154, 7.711], [-1.91, 8.085, 7.646], [-1.922, 2.598, 7.6], [-9.52, 8.038, 7.623], [0.104, 5.344, 9.363], [-11.336, 5.516, 9.395], [-7.64, 5.791, 9.402], [-1.89, 1.221, 9.384], [-1.871, 6.575, 9.48], [-3.906, 5.421, 9.535], [-5.617, 6.961, 9.56], [-9.576, 6.927, 9.6], [-1.876, 7.201, 11.624], [-5.238, 7.695, 11.752], [-7.547, 5.422, 11.828], [-1.533, 2.786, 11.854], [-7.515, 9.811, 11.891], [-4.372, 4.8, 12.065], [0.575, 5.001, 12.129], [2.227, 3.839, 13.432], [-2.217, 1.263, 13.442], [-3.506, 6.588, 13.451], [-4.09, 9.265, 13.476], [-2.808, 3.865, 13.477], [-8.607, 6.588, 13.503], [-6.08, 5.854, 13.654], [-6.689, 8.55, 13.737], [-0.937, 5.874, 13.759], [-5.373, 3.145, 13.738], [-11.118, 5.84, 13.772], [-0.319, 3.144, 13.79], [-3.595, 2.245, 15.441], [-4.901, 7.612, 15.44], [-9.316, 4.931, 15.434], [-4.279, 4.974, 15.452], [0.849, 4.938, 15.481], [1.462, 2.24, 15.482], [-7.436, 6.915, 15.776], [-1.712, 4.251, 15.814], [-1.068, 1.529, 15.798], [-8.078, 9.61, 15.805], [-6.797, 4.208, 15.824], [-2.341, 6.932, 15.804], [0.028, 3.285, 17.554], [-0.593, 5.983, 17.56], [-5.048, 3.287, 17.539], [-5.688, 5.978, 17.541], [-6.332, 8.668, 17.549], [-10.751, 5.977, 17.563], [-2.535, 2.551, 17.878], [-3.166, 5.246, 17.877], [-3.805, 7.951, 17.873], [-8.25, 5.238, 17.866], [-8.883, 7.934, 17.889], [1.913, 5.248, 17.895], [-1.392, 4.319, 19.605], [-2.028, 7.021, 19.599], [-6.475, 4.327, 19.598], [-7.105, 7.011, 19.603], [-7.745, 9.709, 19.613], [-0.76, 1.628, 19.612], [-3.952, 3.6, 19.952], [-4.597, 6.284, 19.958], [-5.224, 8.982, 19.955], [-9.665, 6.298, 19.971], [1.131, 3.598, 19.971], [0.488, 6.285, 19.966], [-2.822, 5.367, 21.686], [-3.455, 8.055, 21.675], [-7.902, 5.358, 21.677], [-8.526, 8.067, 21.7], [2.271, 5.373, 21.697], [-2.172, 2.668, 21.682], [-5.379, 4.627, 22.002], [-6.014, 7.333, 22.027], [-6.651, 10.02, 22.028], [0.345, 1.946, 22.023], [-0.3, 4.638, 22.018], [-0.935, 7.325, 22.017]]}}], "notes_on_the_results": {"notes": ["in cells 1 and 2 the two interfaces together are rich in the semiconductor's anions, as the search could choose among a face's endings and add atoms; a real contact with fewer to draw on could have another barrier", "the search could add or remove atoms at the chemical potentials given, as if from a reservoir, and the interface energy includes what that gained; had the two crystals been their only source, with pure elements left over, the same cells would give 2.76 J/m², or less if those elements reacted in turn", "the calculated gap is 0.2 to 0.4 eV narrower than the measured one"]}, "run_times": ["structure search with the learned potential PET-MAD, 8 runs (185 to 264 atoms): 483 to 1,738 s each on 16 vCPUs (AMD EPYC, Intel Xeon).", "r²SCAN relaxation in our DFT code (264 atoms): 1,174 s on 60 vCPUs (AMD EPYC).", "r²SCAN single point in our DFT code (264 atoms): 1,086 s on 60 vCPUs (AMD EPYC).", "r²SCAN relaxation in our DFT code (186 atoms): 364 s on 16 vCPUs (Intel Xeon).", "r²SCAN single point in our DFT code (186 atoms): 288 s on 16 vCPUs (AMD EPYC)."]}